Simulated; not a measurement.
{"formula": "C23H29O4P", "space_group": "P1", "property": "refractive index and optical absorption", "method": {"name": "r²SCAN+rVV10 by independent particles, moved to HSE06's gap, without excitons, local fields, phonons or spin–orbit coupling", "program": "dft", "known_error": "In our tests on three crystals of molecules or rare-gas atoms the refractive index was 6 to 9% too high, partly because their relaxed cells are denser than the measured ones."}, "notes": ["Local fields, which are strong in a molecule or a molecular ion, would lower the index most along its bonds, and can halve the birefringence, though they hardly changed a carbonate's.", "The onsets rest on HSE06's gap, which is too narrow in such crystals, and leave out excitons, which lower a real edge and so take back much of that error, or reverse it. In our two tests, that gap lay 0.3 and 0.4 eV above the measured edge of absorption.", "Coordinates of k are in the reciprocal axes of the conventional cell.", "The remaining notes are on the crystal's structure and ground state.", "In a crystal of molecules, the gap in r²SCAN+rVV10 was typically 35 to 45% narrower than by G₀W₀ in our tests."], "structure": {"cell": {"a": 5.806, "b": 8.389, "c": 11.076, "alpha": 82.79, "beta": 86.83, "gamma": 80.71}, "sites": [["C", "1a", 0, 0, 0], ["C", "1a", -0.0119, 0.2299, 0.3452], ["C", "1a", 0.0142, 0.9907, 0.7828], ["C", "1a", 0.0358, 0.0772, 0.4345], ["C", "1a", 0.1059, 0.0324, 0.8858], ["C", "1a", 0.1813, 0.5055, 0.9767], ["C", "1a", 0.1939, 0.2907, 0.2827], ["C", "1a", 0.317, 0.4367, 0.0898], ["C", "1a", 0.3116, 0.5222, 0.6314], ["C", "1a", 0.376, 0.6746, 0.631], ["C", "1a", 0.4017, 0.5709, 0.1475], ["C", "1a", 0.4518, 0.3845, 0.6856], ["C", "1a", 0.5147, 0.3032, 0.061], ["C", "1a", 0.5818, 0.6903, 0.6844], ["C", "1a", 0.6557, 0.4003, 0.7408], ["C", "1a", 0.7093, 0.8827, 0.9091], ["C", "1a", 0.7213, 0.5525, 0.7404], ["C", "1a", 0.7884, 0.7043, 0.3511], ["C", "1a", 0.8025, 0.9237, 0.0117], ["C", "1a", 0.8138, 0.917, 0.794], ["C", "1a", 0.875, 0.9537, 0.4393], ["C", "1a", 0.9523, 0.8285, 0.3517], ["C", "1a", 0.9563, 0.2357, 0.4815], ["H", "1a", 0.0317, 0.595, -0.001], ["H", "1a", 0.0707, 0.0352, 0.0796], ["H", "1a", 0.0861, 0.2868, 0.5241], ["H", "1a", 0.1, 0.0159, 0.6948], ["H", "1a", 0.1286, 0.7672, 0.3747], ["H", "1a", 0.1188, 0.408, 0.9372], ["H", "1a", 0.1519, 0.5121, 0.5886], ["H", "1a", 0.2196, 0.0293, 0.4459], ["H", "1a", 0.2607, 0.0907, 0.8757], ["H", "1a", 0.2561, 0.6669, 0.1636], ["H", "1a", 0.2934, 0.5643, 0.9085], ["H", "1a", 0.2675, 0.782, 0.5892], ["H", "1a", 0.4469, 0.2083, 0.0212], ["H", "1a", 0.4074, 0.2643, 0.6825], ["H", "1a", 0.4854, 0.5238, 0.2329], ["H", "1a", 0.5291, 0.6238, 0.0851], ["H", "1a", 0.5541, 0.8246, 0.9181], ["H", "1a", 0.6096, 0.2488, 0.1417], ["H", "1a", 0.6364, 0.3544, -0.0057], ["H", "1a", 0.6114, 0.7642, 0.3289], ["H", "1a", 0.6957, 0.0145, 0.4235], ["H", "1a", 0.7198, 0.8971, 0.1006], ["H", "1a", 0.7777, 0.6322, 0.4399], ["H", "1a", 0.765, 0.2927, 0.7829], ["H", "1a", 0.7771, 0.2618, 0.5151], ["H", "1a", 0.8477, 0.6205, 0.2839], ["H", "1a", 0.8297, 0.2496, 0.2946], ["H", "1a", 0.8818, 0.5641, 0.7819], ["H", "1a", 0.9676, 0.8955, 0.261], ["P", "1a", 0.6719, 0.8867, 0.6604], ["O", "1a", 0.1393, 0.3664, 0.1713], ["O", "1a", 0.3849, 0.2735, 0.3266], ["O", "1a", 0.4776, 0.0181, 0.6227], ["O", "1a", 0.8818, 0.8661, 0.5621]], "relaxed_in": "r²SCAN+rVV10", "starting_structure": "a measured one from the Crystallography Open Database"}, "values": {"refractive_index_at_long_wavelengths": 1.66, "electronic_permittivity": 2.74, "refractive_index_at_589_nm": 1.69, "refractive_index_at_589_nm_by_polarisation": {"at 52° from b": 1.61, "at 40° from c": 1.7, "at 33° from a": 1.75}, "birefringence_at_long_wavelengths": 0.128, "birefringence_at_589_nm": 0.143, "abbe_number": 32, "onset_of_direct_absorption_at_1_per_μm_eV": 5.29, "onset_above_band_gap_eV": 0.04, "onset_of_direct_absorption_at_10_per_μm_eV": 5.44, "direct_absorption_at_589_nm_per_μm": 0, "efficiency_of_an_ideal_solar_cell_0.5_μm_thick_by_direct_absorption_percent": 0.0}, "ground_state": {"method": "r²SCAN+rVV10", "program": "dft", "energy_above_hull_meV_per_atom": 155, "magnetic_order": "none"}, "notes_on_the_results": {"notes": ["Every transition is moved up by 0.85 eV, which makes the least direct gap 5.27 eV, as in HSE06. That is also its band gap, to within 0.02 eV.", "The transition across r²SCAN+rVV10's least direct gap, at the zone-boundary point k = (0, 0.5, 0.5), is weak: its Kane energy 2|p|²/m is 0.04 eV, as a mean over polarisations. The first transition at that point whose mean Kane energy is 1 eV or more lies 0.31 eV higher.", "The polarisations' onsets lie close together: their spread, from where one reaches 1 per μm to where all do, is 0.04 eV.", "Up to 12 eV, the mean ε₂, smoothed by 0.1 eV, has peaks of 4.9 at 5.7 eV and 1.3 at 7.6 eV.", "The remaining notes are on the crystal's structure and ground state.", "Its volume ends 5% smaller than in the measured structure from which it began. The calculation leaves out thermal and zero-point expansion."]}, "run_times": {"this_property": ["HSE06 single point with band energies (57 atoms, 12 k-points, bands at 6 k-points): 45 s on 16 vCPUs (AMD EPYC).", "r²SCAN+rVV10 single point with independent-particle optics (57 atoms, 36 k-points, 18-point k-mesh for the optics, 207 bands, k·p interpolation between the k-points): 35 s on 16 vCPUs (AMD EPYC).", "r²SCAN+rVV10 single point with independent-particle optics (57 atoms, 36 k-points, 1 k-point for the optics, 84 empty bands): 49 s on 16 vCPUs (AMD EPYC).", "Together these used 34 vCPU-minutes."]}}